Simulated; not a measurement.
{"formula": "LiMnBr4", "space_group": "P2/m", "property": "magnetic ordering temperature, exchange couplings and magnons", "method": {"name": "r²SCAN linear response, with a classical Monte Carlo", "program": "The DFT code and UppASD 6.0.2"}, "notes": ["The spins are turned slightly, with all the electrons free to relax, and the energy is mapped on E = −Σ J e·e over pairs of unit vectors, so a positive J favours parallel spins.", "The response leaves out the U with which the crystal was relaxed.", "The Curie–Weiss temperature is much rougher than an ordering temperature, and can have the wrong sign where couplings compete.", "A coupling's neighbours are the number of such pairs that an atom of its first site has, on average.", "The remaining notes are on the crystal's structure and ground state.", "r²SCAN+U+rVV10 can choose the wrong magnetic order, or give one to a crystal that really has none."], "caution": "Some of these results are doubtful; see the notes after them.", "structure": {"cell": {"a": 6.436, "b": 3.809, "c": 6.139, "beta": 88.48}, "sites": [["Li", "1a", 0, 0, 0], ["Mn", "1e", 0.5, 0.5, 0], ["Br", "2m", 0.338, 0, 0.7581], ["Br", "2n", 0.1848, 0.5, 0.2382]], "relaxed_in": "r²SCAN+U+rVV10 (U = 1.7 eV on Mn)", "starting_structure": "a calculated one from the Alexandria database"}, "values": {"curie_temperature_K": 111, "mean_field_temperature_K": 167, "curie_weiss_temperature_K": 167, "model_keeps_the_order": true, "magnon_bandwidth_meV": 39, "spin_wave_stiffness_meV_Å2": 104, "exchange_stiffness_pJ_per_m": 1.1, "mean_spins_with_what_they_induce_μB": {"Mn": 4.0}, "chief_couplings": [{"pair": "Mn–Mn", "distance_Å": 3.81, "neighbours": 2, "J_meV": 13.9}, {"pair": "Mn–Mn", "distance_Å": 7.22, "neighbours": 4, "J_meV": 0.9}, {"pair": "Mn–Mn", "distance_Å": 7.48, "neighbours": 4, "J_meV": 1.9}, {"pair": "Mn–Mn", "distance_Å": 7.62, "neighbours": 2, "J_meV": 0.5}, {"pair": "Mn–Mn", "distance_Å": 8.78, "neighbours": 2, "J_meV": 0.8}]}, "ground_state": {"method": "r²SCAN+U+rVV10", "program": "dft", "energy_above_hull_meV_per_atom": 48, "magnetic_order": "ferromagnetic"}, "notes_on_the_results": {"notes": ["An oxide or a halide without a gap is often a false metal, whose couplings can be far from the real crystal's.", "In this calculation it is a metal.", "All of one atom's couplings add up to: Mn +43.1 meV. The model fades them out between 12 and 24 Å, and each sum is of the faded ones, though the chief couplings are given whole.", "In the model this order is stable against every small turn, so no spiral, canting or other order lies lower.", "The magnons are from linear spin-wave theory without anisotropy. Their stiffness is the geometric mean of three principal values that run from 56 to 180 meV Å². The higher magnons would be broadened by the electrons' spin flips.", "The response is on a k-mesh of 686 points, with a smearing of 0.1 eV.", "A metal's distant couplings converge slowly. In our test on 142 metals of up to 16 atoms, by the force theorem, a k-mesh 1.5 times as fine, with the couplings faded out by 36 Å, changed the mean-field temperature by a median 1%. It changed those stiffnesses and magnon speeds that we would give as values by a median 3%, and one in ten by over 14%, and it reversed the order's stability against small turns in 9 of the metals.", "The remaining notes are on the crystal's structure and ground state.", "Another structure of this formula, one built by analogy with a form of LiMnCl₄, in space group P-1, lies 9 meV per atom below the crystal.", "The crystal comes out as a metal with its U, which suits insulators: a U favours moments, and an order of charges or orbitals that would open a gap can be missed."]}, "run_times": {"this_property": ["r²SCAN single point (6 atoms, 90 k-points, spin-polarised, light settings): 16 s on 4 vCPUs (Intel Xeon).", "r²SCAN single point with exchange couplings (6 atoms, 686 k-points, spin-polarised): 20 min on 4 vCPUs (Intel Xeon).", "UppASD, classical Heisenberg Monte Carlo temperature scan with the model's ground state and spin waves (1 spin and 200 couplings per cell, supercells of some thousands of spins): 3.2 min on 2 vCPUs (AMD EPYC).", "Together these used 89 vCPU-minutes."]}}